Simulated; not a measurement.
{"formula": "Ca3Sm2PuN6", "space_group": "C2/m", "property": "band gap", "method": {"name": "HSE06, without phonons or spin–orbit coupling", "program": "our DFT code", "known_error": "We have no test on such magnets, and in our tests on four magnetic dioxides of actinides HSE06 missed the measured gap by 0.3 eV on average."}, "notes": ["The least direct gap is taken within one spin.", "Spin–orbit coupling, which is left out, splits the 5f bands of plutonium, and may change this gap markedly.", "HSE06's band edges were sought on its k-mesh, at points where the ground state's bands lie at or near their edges, and where its own levels pointed to a narrower gap. So a place that symmetry doesn't fix is usually taken from those bands, and is only rough.", "Real 4f levels can lie within the gap, and absorb light below it.", "HSE06 with spin–orbit coupling isn't set up here for magnets.", "Coordinates of k are in the reciprocal axes of the conventional cell.", "The remaining notes are on the crystal's structure and ground state.", "Sm is calculated as trivalent, with its 4f electrons held in the core, so their moment and levels are left out. Its PAW file is pslibrary's, regenerated with an added f projector that was set by agreement with VASP.", "Sm's empty 4f level may really lie below the conduction band, and narrow the gap.", "A partly filled 5f shell has several states in r²SCAN, and a calculation can end in one that is up to 0.1 eV per atom above the lowest, with another gap and another ranking of the magnetic orders.", "r²SCAN puts the filled 5f levels of plutonium too high and the empty ones too low, so the real gap may be much wider than r²SCAN's. Spin–orbit coupling, which is left out, splits the 5f bands of plutonium, and may change the band gap markedly.", "r²SCAN can choose the wrong magnetic order, or give one to a crystal that really has none."], "caution": "The crystal's structure or ground state is in some doubt; see the notes after the results.", "values": {"band_gap_eV": 1.36, "gap_type": "indirect", "valence_top_at": "near k = (0.67, 0, −0.42)", "conduction_bottom_at": "zone-boundary point k = (0.5, 0.5, 0)", "least_direct_gap_eV": 1.63, "least_direct_gap_at": "zone-boundary point k = (0.5, 0.5, −0.5)"}, "structure": {"cell": {"a": 6.064, "b": 10.554, "c": 6.052, "beta": 109.55}, "sites": [["Ca", "2a", 0, 0, 0], ["Ca", "4g", 0, 0.3334, 0], ["Sm", "4h", 0, 0.1695, 0.5], ["Pu", "2d", 0, 0.5, 0.5], ["N", "4i", 0.2812, 0, 0.7106], ["N", "8j", 0.2302, 0.3459, 0.7287]], "relaxed_in": "r²SCAN", "starting_structure": "a calculated one from the Alexandria database"}, "ground_state": {"method": "r²SCAN", "program": "our DFT code", "energy_above_hull_meV_per_atom": 14, "band_gap_eV": 0.41, "magnetic_order_without_4f_moments": "ferromagnetic", "kind_of_order_is_decided_in_this_method": false}, "notes_on_the_results": {"notes": ["Both edges belong to the majority spin.", "The remaining notes are on the crystal's structure and ground state.", "The ground state's moments on plutonium are the spins alone, without the orbital moments that spin–orbit coupling brings. The real moments on plutonium, and their order, may be quite different, or they may vanish.", "The magnetic order is undecided, since the lowest states are too close to rank with confidence.", "The gap depends on the order: in r²SCAN and on the same k-points, another state, with opposed spins and no net moment, has a gap that is 0.09 eV wider.", "A further run in VASP shows that spin–orbit coupling may open, close or invert a gap in the ground state."]}, "run_times": {"this_property": ["Our DFT code, HSE06 single point with band energies (12 atoms, 36 k-points, bands at 9 k-points, spin-polarised): 4.4 min on 16 vCPUs (Intel Xeon).", "Our DFT code, PBEsol+U single point, 4 runs (12 atoms, 20 k-points, spin-polarised): 13 to 21 s each on 4 vCPUs (Intel Xeon), summing to 73 s.", "Our DFT code, PBEsol+U search for the lowest filling of the orbitals (12 atoms, 20 k-points, spin-polarised, light settings): 73 s on 4 vCPUs (Intel Xeon).", "Our DFT code, HSE06 single point (12 atoms, 36 k-points, spin-polarised): 1.8 min on 16 vCPUs (Intel Xeon).", "Together these used 1.8 vCPU-hours."]}}